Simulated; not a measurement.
{"formula": "La8RuRh2Pd", "space_group": "P2/m", "property": "Bader charges", "method": {"name": "r²SCAN, with Bader's analysis of the density", "program": "our DFT code", "known_error": "In our tests on over 100 crystals, our DFT code's and VASP's mean charges of an element differed by 0.01 e in the median, and by about 0.3 e at most, in perchlorates, where our DFT code's match a calculation with all the electrons."}, "notes": ["A Bader charge is not an oxidation state: in a salt it's usually smaller, and in an alloy it also counts how the atoms share the space.", "Our own script averages the atoms' charges, and gives any maximum of the density on a bond between two like atoms of a non-metal or metalloid to those atoms.", "Electrons between the atoms, as in an electride, count as an atom's unless the density has a maximum there."], "structure": {"cell": {"a": 6.812, "b": 8.571, "c": 6.843, "beta": 90.18}, "sites": [["La", "2m", 0.2743, 0, 0.6712], ["La", "2n", 0.2828, 0.5, 0.6608], ["La", "4o", 0.2247, 0.2392, 0.1677], ["Ru", "1a", 0, 0, 0], ["Rh", "2l", 0.5, 0.2503, 0.5], ["Pd", "1b", 0, 0.5, 0]], "relaxed_in": "r²SCAN", "starting_structure": "a calculated one from the Alexandria database"}, "values": {"mean_charges_e": {"La": 1.02, "Ru": -2.1, "Rh": -2.05, "Pd": -1.92}, "mean_basin_volumes_Å3": {"La": 31.8, "Ru": 35.5, "Rh": 36.0, "Pd": 37.5}}, "ground_state": {"method": "r²SCAN", "program": "our DFT code", "energy_above_hull_meV_per_atom": 53, "magnetic_order": "none"}, "run_times": {"this_property": ["Our DFT code, r²SCAN single point with Bader charges (12 atoms, 200 k-points): 21 s on 16 vCPUs (AMD EPYC)."]}}